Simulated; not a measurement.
{"material": "amorphous SiO₂/largely crystalline HfO₂ with an oxide layer of C, at 3.6×10¹⁴ cations/cm²", "family": "thinner and thicker dipole layers between amorphous silica and largely crystalline hafnia", "design": {"dopant": "C", "codopant": null, "share": 50, "cations": 4}, "added_cations_1e14_per_cm2": {"C": 3.63}, "method": "Learned potentials made this structure. NEP89 quenched the two films, and PET-MAD relaxed them, and then, with every mass set to 25 u, melted the middle of the stack at 5000 K, held it at 3200 K for 4.5 ps, cooled it to 1400 K in 9 ps and then to 100 K, and relaxed it. r²SCAN at 500 eV (PAW, Γ point, dipole correction) then relaxed it for up to 12 steps, towards 0.12 eV/Å. Atoms tagged 0 stayed where the potentials put them, and those tagged 2 moved as one body. The undoped stacks' and crystalline oxides' values were calculated beforehand in the DFT code, with the same PAW files. A threshold shift is the vacuum step of a blank, which is the same stack with a layer of HfO₂, less this stack's. In trials with C alone, at eight cations a cell, no chain of bonds joined the silica to the hafnia in 12 of 16 cells. The shift of such a cell is that of two separate faces with the oxide between them, and not of a bonded gate stack. About half of the carbon was free CO₂. The blank's layer has as many cations as this one. What HSE06 adds to the blank is taken from a blank with eight. No cell was tested for whether bonds still join the silica to the hafnia.", "check_against_measurements": "At this dose the method failed its check. With La, Al and Y, mean shifts from the blank were 0.165 V off, where predicting no shift gives 0.166, though the three came out in the measured order. From the stack with no layer, which wasn't the check's zero, they were 0.05 V off. The measured values were interpolated or scaled from other doses, and the other elements and quantities are unchecked at this one. No measured shift was compared for C.", "limits": "There is no silicon channel, gate metal or fixed charge, and the layer was put at the interface by hand. The potentials have no explicit long-range electrostatics. PET-MAD's energies favour large dipoles more than r²SCAN's do, so it probably exaggerates differences between layers. The slab's free faces can set its gap. The melt's height is fixed by an assumed volume for each oxide, which the added thickness mostly repeats.", "note": "This is one small glass. Its step scatters from glass to glass by 0.6 to 1.2 V, depending on the layer, so only the mean of many is a prediction. A state's shares are as the DFT code divides it among the atoms, and another division would give other shares.", "zero_of_the_shifts": "The blank only adds HfO₂ to HfO₂, which should shift nothing, yet its vacuum step lies 0.21 ± 0.05 V from that of the stack with no layer, for an unknown cause. So the zero of these shifts is unsure by about that much, and those from the blank were mostly more negative than the measured ones.", "r2SCAN": {"vacuum_step_hafnia_less_silica_eV": -0.675, "slab_gap_eV": 4.022, "highest_filled_state_shares": {"O": 0.95, "Si": 0.0, "Hf": 0.05, "C": 0.0}, "lowest_empty_state_shares": {"O": 0.43, "Si": 0.0, "Hf": 0.56, "C": 0.0}, "threshold_shift_V": -1.191, "largest_force_left_eV_per_angstrom": 0.157, "dopants": {"C": {"effective_coordination_number": 2.0, "oxygen_bond_angstrom": 1.16, "share_of_its_oxygens_on_Si": 0.0, "share_of_its_oxygens_on_Hf": 0.25}}, "Si_O_Si_bridges": 47, "oxygens_on_one_Si": 2, "O_O_bonds": 0}, "structure_from_the_learned_potentials": {"cell_angstrom": [10.5, 10.5, 29.0], "elements": "O Si O O Si Si O O O O O Si O Si O Si O O Si O O O O Si Si O Si O Si O Si O O O Si Si O O Si O O O Si O Si O Si Si Si O O O Si Si O O O Si O O O O O O O Si O O O O O O O O O Hf Hf O O O O O O O O Hf O O O O O O O Hf O O O O O O Hf Hf O O O O Hf O Hf Hf O O O Hf Hf O O O O Hf O O O Hf O Hf O O O Hf Hf Hf O Hf O Hf O Hf Hf Hf Hf O O Hf O O C C O C O O C O O O", "tags": "100000110010011000101101101111001010101110010001001100001110001000001010212211122222122112221212211112211111122111121221112122222222221111221111111111111111", "positions_angstrom": [[8.433, 9.368, 9.877], [5.124, 1.172, 6.469], [5.323, 3.706, 8.807], [8.865, 1.651, 6.172], [7.66, 2.62, 6.69], [10.136, 1.412, 7.142], [8.078, 1.202, 12.57], [3.668, 0.344, 10.938], [8.237, 4.099, 6.438], [4.528, 6.225, 8.813], [10.074, 8.532, 12.314], [8.641, 9.618, 8.298], [7.549, 8.554, 5.447], [3.889, 1.154, 12.385], [3.314, 2.641, 12.121], [0.167, 6.698, 8.833], [8.772, 8.165, 7.596], [3.753, 8.69, 9.274], [2.852, 9.997, 9.752], [9.89, 0.076, 8.02], [9.939, 4.185, 10.43], [5.469, 1.305, 12.767], [0.75, 8.021, 8.036], [9.509, 7.157, 11.724], [0.845, 9.526, 12.106], [2.434, 0.303, 8.332], [7.291, 8.63, 10.776], [7.924, 7.42, 11.634], [2.427, 3.548, 11.153], [3.342, 4.45, 10.218], [5.025, 7.752, 8.857], [9.002, 6.321, 5.628], [6.384, 1.716, 10.461], [10.246, 2.674, 8.17], [9.592, 1.573, 12.141], [6.013, 2.256, 9.004], [0.226, 0.499, 12.584], [3.163, 4.462, 7.409], [10.435, 2.784, 9.755], [1.486, 4.51, 12.066], [6.601, 9.783, 11.644], [3.552, 1.296, 6.088], [1.809, 5.321, 7.107], [1.813, 9.075, 13.274], [9.44, 5.14, 6.656], [1.423, 5.681, 8.66], [2.34, 0.419, 6.723], [10.372, 4.406, 12.0], [8.935, 7.883, 5.988], [7.305, 10.165, 7.574], [1.487, 9.57, 10.595], [9.924, 3.041, 12.772], [4.047, 4.688, 8.801], [1.264, 8.144, 6.487], [5.156, 1.198, 8.107], [0.493, 4.634, 6.387], [6.199, 7.89, 9.903], [6.678, 0.887, 11.816], [9.596, 1.623, 10.517], [9.471, 5.82, 8.134], [0.996, 1.225, 6.317], [10.416, 8.448, 5.584], [9.723, 5.776, 12.549], [2.024, 6.709, 6.241], [6.22, 2.295, 5.978], [6.49, 9.203, 6.526], [7.465, 2.416, 8.295], [5.609, 8.139, 7.381], [10.273, 7.028, 10.319], [2.268, 9.375, 6.2], [1.494, 2.61, 10.194], [5.518, 10.246, 5.791], [4.376, 5.068, 23.503], [3.062, 5.063, 19.133], [6.861, 10.316, 21.736], [8.336, 3.317, 23.122], [9.48, 6.75, 19.371], [5.393, 6.845, 17.988], [8.178, 5.093, 19.641], [1.611, 3.314, 21.737], [4.378, 8.566, 23.5], [6.858, 3.318, 21.74], [9.583, 3.325, 21.535], [4.379, 1.567, 23.5], [5.498, 5.062, 19.917], [5.746, 5.068, 22.03], [4.336, 10.319, 21.543], [5.375, 3.323, 17.969], [7.897, 6.846, 17.869], [1.611, 6.814, 21.739], [1.936, 1.562, 23.55], [9.631, 1.569, 23.489], [7.865, 3.337, 17.867], [0.497, 5.064, 22.022], [0.263, 8.588, 19.896], [7.19, 8.568, 23.551], [1.936, 5.061, 23.552], [0.235, 1.551, 19.859], [3.016, 8.529, 19.162], [5.443, 1.522, 19.893], [1.187, 1.636, 17.86], [0.5, 8.563, 22.019], [4.332, 6.819, 21.544], [7.881, 10.299, 17.893], [8.234, 8.551, 19.728], [0.138, 3.227, 17.813], [6.78, 1.616, 18.278], [8.745, 7.423, 14.942], [6.802, 8.537, 18.351], [0.501, 1.563, 22.019], [7.191, 1.566, 23.55], [2.434, 9.074, 16.434], [3.008, 1.581, 18.872], [9.328, 10.336, 19.457], [4.069, 3.387, 19.418], [1.936, 8.565, 23.55], [5.482, 8.626, 19.926], [6.86, 6.816, 21.74], [1.613, 10.314, 21.734], [2.022, 10.218, 14.916], [5.402, 10.283, 17.903], [8.199, 1.592, 19.68], [9.629, 5.069, 23.496], [9.437, 3.41, 19.387], [9.631, 8.565, 23.491], [8.337, 6.815, 23.123], [4.331, 3.322, 21.545], [9.584, 6.818, 21.534], [7.189, 5.066, 23.553], [3.082, 3.313, 23.129], [8.337, 10.315, 23.12], [5.748, 1.566, 22.028], [9.587, 10.317, 21.534], [3.083, 10.313, 23.126], [0.213, 7.026, 17.781], [6.762, 5.09, 18.249], [3.348, 0.611, 13.783], [4.089, 6.723, 19.452], [3.083, 6.813, 23.129], [5.749, 8.567, 22.028], [4.185, 10.32, 19.408], [7.64, 4.254, 14.078], [0.139, 5.083, 19.939], [1.306, 8.576, 18.027], [10.267, 9.122, 15.326], [1.435, 1.285, 15.941], [7.101, 4.701, 14.985], [1.931, 5.604, 15.463], [6.535, 5.158, 15.898], [6.623, 0.404, 15.349], [2.72, 4.948, 16.003], [1.155, 6.27, 14.918], [9.52, 8.252, 15.118], [6.626, 1.466, 15.834], [6.641, 9.847, 14.9], [0.241, 10.307, 17.943]]}, "structure_after_r2SCAN": {"cell_angstrom": [10.5, 10.5, 29.0], "elements": "O Si O O Si Si O O O O O Si O Si O Si O O Si O O O O Si Si O Si O Si O Si O O O Si Si O O Si O O O Si O Si O Si Si Si O O O Si Si O O O Si O O O O O O O Si O O O O O O O O O Hf Hf O O O O O O O O Hf O O O O O O O Hf O O O O O O Hf Hf O O O O Hf O Hf Hf O O O Hf Hf O O O O Hf O O O Hf O Hf O O O Hf Hf Hf O Hf O Hf O Hf Hf Hf Hf O O Hf O O C C O C O O C O O O", "tags": "100000110010011000101101101111001010101110010001001100001110001000001010212211122222122112221212211112211111122111121221112122222222221111221111111111111111", "positions_angstrom": [[8.434, 9.36, 9.875], [5.124, 1.172, 6.469], [5.323, 3.706, 8.807], [8.865, 1.651, 6.172], [7.66, 2.62, 6.69], [10.136, 1.412, 7.142], [8.068, 1.168, 12.551], [3.641, 0.341, 10.926], [8.237, 4.099, 6.438], [4.528, 6.225, 8.813], [10.066, 8.527, 12.282], [8.641, 9.618, 8.298], [7.549, 8.554, 5.447], [3.87, 1.181, 12.351], [3.435, 2.698, 12.012], [0.167, 6.698, 8.833], [8.772, 8.165, 7.596], [3.753, 8.69, 9.274], [2.844, 9.991, 9.743], [9.89, 0.076, 8.02], [9.943, 4.16, 10.446], [5.446, 1.231, 12.765], [0.75, 8.021, 8.036], [9.514, 7.133, 11.724], [0.851, 9.499, 12.069], [2.434, 0.303, 8.332], [7.299, 8.606, 10.77], [7.931, 7.388, 11.616], [2.438, 3.562, 11.127], [3.304, 4.51, 10.195], [5.025, 7.752, 8.857], [9.002, 6.321, 5.628], [6.373, 1.697, 10.458], [10.246, 2.674, 8.17], [9.582, 1.555, 12.153], [6.013, 2.256, 9.004], [0.228, 0.478, 12.611], [3.163, 4.462, 7.409], [10.445, 2.768, 9.761], [1.485, 4.463, 12.081], [6.6, 9.748, 11.64], [3.552, 1.296, 6.088], [1.809, 5.321, 7.107], [1.834, 9.09, 13.23], [9.44, 5.14, 6.656], [1.423, 5.681, 8.66], [2.34, 0.419, 6.723], [10.37, 4.381, 12.021], [8.935, 7.883, 5.988], [7.305, 10.165, 7.574], [1.462, 9.567, 10.553], [9.898, 3.022, 12.785], [4.047, 4.688, 8.801], [1.264, 8.144, 6.487], [5.156, 1.198, 8.107], [0.493, 4.634, 6.387], [6.206, 7.877, 9.892], [6.662, 0.851, 11.81], [9.629, 1.596, 10.528], [9.471, 5.82, 8.134], [0.996, 1.225, 6.317], [10.416, 8.448, 5.584], [9.744, 5.766, 12.562], [2.024, 6.709, 6.241], [6.22, 2.295, 5.978], [6.49, 9.203, 6.526], [7.465, 2.416, 8.295], [5.609, 8.139, 7.381], [10.282, 7.002, 10.323], [2.268, 9.375, 6.2], [1.511, 2.608, 10.179], [5.518, 10.246, 5.791], [4.032, 5.417, 23.271], [2.741, 5.431, 18.891], [6.516, 10.665, 21.503], [7.991, 3.666, 22.89], [9.138, 7.09, 19.131], [5.071, 7.179, 17.739], [7.836, 5.434, 19.408], [1.266, 3.662, 21.504], [4.034, 8.914, 23.267], [6.513, 3.667, 21.507], [9.239, 3.674, 21.303], [4.034, 1.916, 23.268], [5.168, 5.404, 19.678], [5.401, 5.417, 21.798], [3.992, 10.668, 21.31], [5.052, 3.672, 17.734], [7.575, 7.187, 17.632], [1.266, 7.162, 21.506], [1.592, 1.91, 23.318], [9.286, 1.918, 23.256], [7.54, 3.673, 17.637], [0.153, 5.413, 21.789], [-0.076, 8.93, 19.674], [6.846, 8.917, 23.318], [1.591, 5.41, 23.319], [-0.096, 1.905, 19.613], [2.687, 8.865, 18.979], [5.104, 1.876, 19.661], [0.878, 1.964, 17.592], [0.156, 8.912, 21.787], [3.988, 7.168, 21.312], [7.565, 10.663, 17.672], [7.903, 8.901, 19.481], [-0.225, 3.517, 17.549], [6.448, 1.967, 18.064], [8.614, 7.561, 14.757], [6.477, 8.886, 18.107], [0.156, 1.912, 21.786], [6.847, 1.915, 23.317], [2.167, 9.454, 16.323], [2.677, 1.899, 18.648], [8.994, 10.696, 19.225], [3.734, 3.739, 19.173], [1.592, 8.914, 23.318], [5.163, 8.964, 19.684], [6.515, 7.165, 21.508], [1.269, 10.663, 21.501], [1.74, 10.465, 14.75], [5.073, 10.632, 17.683], [7.857, 1.942, 19.469], [9.285, 5.418, 23.263], [9.108, 3.744, 19.148], [9.286, 8.914, 23.258], [7.992, 7.164, 22.891], [3.986, 3.671, 21.312], [9.239, 7.167, 21.302], [6.844, 5.415, 23.321], [2.737, 3.662, 22.896], [7.992, 10.664, 22.888], [5.404, 1.915, 21.796], [9.242, 10.666, 21.302], [2.739, 10.662, 22.894], [-0.123, 7.387, 17.54], [6.442, 5.432, 18.011], [3.207, 0.778, 13.735], [3.782, 7.074, 19.223], [2.738, 7.162, 22.896], [5.404, 8.916, 21.796], [3.848, 10.665, 19.18], [7.126, 4.254, 13.749], [-0.2, 5.423, 19.687], [0.972, 8.918, 17.862], [10.015, 9.373, 15.131], [1.035, 1.545, 15.661], [6.741, 4.82, 14.673], [1.565, 4.57, 15.856], [6.332, 5.418, 15.591], [6.297, 0.566, 15.301], [2.315, 3.905, 16.462], [0.872, 5.237, 15.224], [9.327, 8.444, 14.945], [6.267, 1.692, 15.618], [6.354, 9.957, 14.99], [-0.08, 10.646, 17.726]]}, "run_times": ["melt and quench of 2 cells with the learned potential PET-MAD, 64 runs (156 atoms): 2,138 to 4,787 s each on 4 vCPUs (AMD EPYC, Intel Xeon).", "r²SCAN relaxation, 121 runs (156 atoms): 128 to 679 s each on 16 vCPUs (AMD EPYC, Intel Xeon).", "HSE06 single point, 3 runs (156 atoms): 426 to 552 s each on 16 vCPUs (AMD EPYC)."]}